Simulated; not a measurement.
{"formula": "CaTiF6", "space_group": "R-3", "property": "effective masses", "method": {"name": "r²SCAN without spin–orbit coupling or phonons, as the bare bands' conductivity masses, averaged over each edge's carriers at 300 K", "program": "The DFT code and BoltzTraP2 26.3.1"}, "notes": ["A carrier's mass is the harmonic mean over directions.", "The distance to the next band is the least at one k-point, among the states within 0.1 eV of the edge.", "Coordinates of k are in the reciprocal axes of the conventional cell.", "The remaining notes are on the crystal's structure and ground state.", "The gap of a halide in r²SCAN is typically 25 to 35% too narrow, by our tests."], "caution": "Some of these results are doubtful; see the notes after them.", "structure": {"cell": {"a": 5.607, "c": 14.316}, "sites": [["Ca", "3a", 0, 0, 0], ["Ti", "3b", 0, 0, 0.5], ["F", "18f", 0.102, 0.3665, 0.0912]], "relaxed_in": "r²SCAN", "starting_structure": "a calculated one from the Open Quantum Materials Database"}, "values": {"electron_mass_mₑ": 11, "electron_masses_by_direction_mₑ": {"in the ab plane": 12, "along c": 10}, "electron_density_of_states_mass_mₑ": 27, "effective_density_of_conduction_states_at_300_K_per_cm3": 3.5e+21, "conduction_bottom_at": "zone-boundary point k = (0, 0.5, 1)", "distance_to_the_next_conduction_band_eV": 0.0, "hole_mass_mₑ": 16, "hole_masses_by_direction_mₑ": {"in the ab plane": 16, "along c": 16}, "hole_density_of_states_mass_mₑ": 35, "effective_density_of_valence_states_at_300_K_per_cm3": 5.1e+21, "valence_top_at": "Γ", "distance_to_the_next_valence_band_eV": 0.0}, "ground_state": {"method": "r²SCAN", "program": "dft", "energy_above_hull_meV_per_atom": 0, "magnetic_order": "none"}, "notes_on_the_results": {"notes": ["The valence band comes within 0.02 eV of its top at the zone-boundary point k = (0, 0.5, 1) too.", "Two bands meet at the valence top, to within 5 meV.", "HSE06 puts a band edge in another valley, so the masses may differ from these.", "The remaining notes are on the crystal's structure and ground state.", "The crystal's relaxation moved far from the starting structure."], "on_the_method": {"known_error": "We have no test on bands as narrow as its electrons' and holes', whose masses depend strongly on the functional, and whose real carriers often hop as small polarons."}}, "run_times": {"this_property": ["r²SCAN single point with band energies, 2 runs (8 atoms, 4×4×4 k-mesh): 6 s (bands at 1 k-point) and 9 s (bands at 74 k-points) on 4 vCPUs (AMD EPYC).", "r²SCAN single point with band energies, 4 runs (8 atoms, 4×4×4 k-mesh): from 6 s (bands at 297 k-points) to 7 s (bands at 320 k-points) on 16 vCPUs (AMD EPYC), summing to 26 s.", "BoltzTraP2, band interpolation and Boltzmann transport (8 atoms, 11 bands, 560 irreducible k-points): 12 s on 4 vCPUs (AMD EPYC).", "Together these used 8.7 vCPU-minutes."]}}